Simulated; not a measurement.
{"formula": "Gd3Au3Bi4", "space_group": "I-43d", "property": "Mössbauer parameters", "of": {"nucleus": "155Gd"}, "method": {"name": "r²SCAN+rVV10", "program": "dft", "known_error": "In our tests its isomer shifts missed 17 measured ones by 0.02 mm/s on average, of a range of 0.7."}, "notes": ["The parameters are for atoms at rest. Velocities are for the γ ray of 86.5 keV. The coupling is eQVzz, for the ground level's tabulated quadrupole moment Q of +1270 mb (Stone, IAEA, INDC(NDS)-0833, 2021).", "The isomer shift is against a source in SmPd₃, from the density at the nucleus by a straight line that is fitted to the measured shifts of 17 sites. Thirteen of those sites are in closely related silicides, and none is in an oxide. In our tests on three metals, Vzz was 0.4 to 1.6 times the measured one.", "Spin–orbit coupling is left out, which can move the gradients at and beside Gd, Au and Bi. In our tests it moved some heavy elements' by next to nothing, and Bi's in Bi₂Se₃ by over half.", "The gradients are those of the magnetic state, whose order, uneven filling of the orbitals or slight distortion can give a site a gradient or an asymmetry that the structure's symmetry forbids.", "A range runs over a site's atoms, which the magnetic state makes differ.", "The remaining notes are on the crystal's structure and ground state.", "The ground state's band edges weren't searched for again with spin–orbit coupling, so its gap with that may be too wide. The ground state's two gaps alone don't show whether spin–orbit coupling has inverted the bands.", "Without spin–orbit coupling, the gap in r²SCAN+rVV10 of a compound of Pb, Bi or Po can be far wider than the real one, as it is in PbTe and Bi₂Te₃.", "With spin–orbit coupling a gap in r²SCAN+rVV10 is usually too narrow, unless the bands are inverted, so it needn't be nearer the real one than the gap without.", "r²SCAN+rVV10 can choose the wrong magnetic order, or give one to a crystal that really has none."], "structure": {"cell": {"a": 10.1}, "sites": [["Gd", "12a", 0.375, 0, 0.25], ["Au", "12b", 0.875, 0, 0.25], ["Bi", "16c", 0.0901, 0.0901, 0.0901]], "relaxed_in": "r²SCAN+rVV10", "starting_structure": "a calculated one from the Open Quantum Materials Database"}, "values": {"sites": {"Gd": {"isomer_shift_mm_per_s": 0.58, "quadrupole_coupling_mm_per_s": 2.01, "Vzz_1e21_V_per_m2": 4.56, "asymmetry": {"from": 0.0, "to": 0.03}, "Vzz_axis": "along ⟨100⟩"}}}, "ground_state": {"method": "r²SCAN+rVV10", "program": "dft", "energy_above_hull_meV_per_atom": 0, "magnetic_order": "antiferromagnetic"}, "notes_on_the_results": {"notes": ["No hyperfine field is given, since in our tests at Eu and Gd its contact part was 3 to 8 times the whole measured field."]}, "run_times": {"this_property": ["r²SCAN+rVV10 single point with electric field gradients (40 atoms, 54 k-points, spin-polarised): 9.2 min on 16 vCPUs (AMD EPYC)."]}}